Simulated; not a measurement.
{"material": "amorphous SiO₂/largely crystalline HfO₂ with an oxide layer of 75% Ge and 25% Ba", "family": "dipole layers between amorphous silica and largely crystalline hafnia", "design": {"dopant": "Ba", "codopant": "Ge", "share": 75}, "added_cations_1e14_per_cm2": {"Ba": 1.81, "Ge": 5.44}, "method": "Learned potentials made this structure. NEP89 quenched the two films, and PET-MAD relaxed them, and then, with every mass set to 25 u, melted the middle of the stack at 5000 K, held it at 3200 K for 4.5 ps, cooled it to 1400 K in 9 ps and then to 100 K, and relaxed it. r²SCAN at 500 eV (PAW, Γ point, dipole correction) then relaxed it for up to 12 steps, towards 0.12 eV/Å. Atoms tagged 0 stayed where the potentials put them, and those tagged 2 moved as one body. The undoped stacks' and crystalline oxides' values were calculated beforehand in the DFT code, with the same PAW files. A threshold shift is the vacuum step of a blank, which is the same stack with a layer of HfO₂, less this stack's.", "check_against_measurements": "This method missed its check: for six elements, differences between mean shifts were 0.32 V off, where 0.25 was allowed and predicting no change gives 0.44. That supports a large change's direction, and not its size. The other quantities are unchecked. No measured shift was compared for Ba. No measured shift was compared for Ge.", "limits": "There is no silicon channel, gate metal or fixed charge, and the layer was put at the interface by hand. The potentials have no explicit long-range electrostatics. PET-MAD's energies favour large dipoles more than r²SCAN's do, so it probably exaggerates differences between layers. The slab's free faces can set its gap. The melt's height is fixed by an assumed volume for each oxide, which the added thickness mostly repeats.", "note": "This is one small glass. Its step scatters from glass to glass by 0.6 to 1.2 V, depending on the layer, so only the mean of many is a prediction. A state's shares are as the DFT code divides it among the atoms, and another division would give other shares.", "zero_of_the_shifts": "The blank only adds HfO₂ to HfO₂, which should shift nothing, yet its vacuum step lies 0.26 ± 0.05 V from that of the stack with no layer, for an unknown cause. So the zero of these shifts is unsure by about that much, and those from the blank were mostly more negative than the measured ones.", "threshold_shift_of_all_cells_V": {"mean": -0.513, "standard_error": 0.077, "cells": 126, "mean_from_the_stack_with_no_layer": -0.243}, "r2SCAN": {"vacuum_step_hafnia_less_silica_eV": -1.006, "slab_gap_eV": 4.046, "highest_filled_state_shares": {"Si": 0.0, "O": 0.95, "Hf": 0.02, "Ge": 0.02, "Ba": 0.01}, "lowest_empty_state_shares": {"Si": 0.03, "O": 0.54, "Hf": 0.23, "Ge": 0.17, "Ba": 0.02}, "threshold_shift_V": -1.015, "largest_force_left_eV_per_angstrom": 0.064, "dopants": {"Ba": {"effective_coordination_number": 4.45, "oxygen_bond_angstrom": 2.695, "share_of_its_oxygens_on_Si": 0.27, "share_of_its_oxygens_on_Hf": 0.64}, "Ge": {"effective_coordination_number": 4.31, "oxygen_bond_angstrom": 1.792, "share_of_its_oxygens_on_Si": 0.29, "share_of_its_oxygens_on_Hf": 0.54}}, "Si_O_Si_bridges": 44, "oxygens_on_one_Si": 8, "O_O_bonds": 0}, "structure_from_the_learned_potentials": {"cell_angstrom": [10.5, 10.5, 29.0], "elements": "Si O O Si O O Si O O O O O O O O O O O Si Si O Si O O O O Si Si O O Si O O Si Si O Si O Si Si O O O O Si Si O O O O O O O Si Si O O O Si Si Si O O Si O O O Si O O O Si O Hf Hf O Hf O O O Hf O O Hf O O O O O O Hf Hf Hf O O O O Hf O Hf Hf O O Hf Hf O O Hf O Hf Hf O Hf O Hf O Hf O O O O O Hf O O Hf O O O Hf O O O O O O O O O O O Hf O Hf O O O Ge O Ge Ge Ge Ba O O O O Ge Ge O O O O O Ba O", "tags": "1101100101110010011011110110010001000101000001111001001000110110100010101112221221122122211212112222111212211222211211112211221211212112212211121111111111111111111111", "positions_angstrom": [[3.818, 1.242, 12.847], [3.617, 6.804, 9.645], [6.627, 9.704, 5.323], [9.465, 2.802, 11.804], [7.637, 6.171, 12.253], [6.718, 4.893, 7.517], [4.509, 2.993, 8.23], [5.912, 2.855, 9.003], [7.6, 8.615, 7.615], [10.396, 1.482, 12.184], [5.086, 8.694, 17.815], [7.304, 9.812, 10.197], [5.556, 5.339, 5.18], [1.045, 4.351, 5.841], [3.922, 9.558, 9.713], [8.348, 3.036, 8.18], [1.243, 9.675, 5.454], [7.154, 4.673, 10.156], [3.203, 8.204, 10.361], [0.204, 8.68, 6.23], [2.476, 0.652, 12.094], [6.648, 1.906, 12.783], [3.248, 2.267, 13.971], [1.585, 8.231, 10.125], [4.457, 6.346, 7.299], [7.87, 2.683, 12.01], [4.713, 8.805, 12.976], [7.862, 9.688, 6.4], [9.864, 2.401, 6.143], [9.837, 3.083, 10.244], [4.021, 10.445, 8.34], [7.293, 3.114, 5.732], [2.915, 6.08, 5.207], [0.853, 3.446, 9.747], [3.371, 5.82, 8.362], [4.822, 3.277, 6.651], [7.117, 3.914, 8.761], [9.411, 8.576, 9.76], [1.555, 5.878, 6.096], [7.802, 6.049, 10.633], [3.652, 4.265, 8.78], [3.831, 10.454, 5.219], [1.917, 5.953, 7.677], [3.85, 1.557, 8.429], [6.113, 4.17, 6.178], [1.194, 1.097, 11.217], [7.168, 7.251, 9.776], [5.007, 8.171, 14.454], [5.117, 1.979, 12.132], [1.891, 1.73, 6.072], [5.171, 9.845, 7.358], [1.816, 2.398, 10.497], [8.015, 0.734, 6.888], [0.844, 2.901, 6.577], [7.321, 9.551, 11.821], [9.223, 9.119, 5.722], [2.683, 10.059, 7.504], [0.941, 3.118, 8.19], [0.397, 9.092, 9.437], [7.875, 8.605, 9.235], [2.395, 0.167, 6.017], [7.749, 3.458, 16.697], [7.178, 0.387, 12.679], [8.362, 2.306, 6.709], [0.656, 0.072, 10.08], [4.749, 7.971, 5.3], [0.517, 7.113, 5.839], [4.431, 6.442, 5.685], [9.369, 5.938, 10.282], [0.293, 8.938, 7.838], [10.032, 4.134, 12.561], [5.069, 9.499, 5.759], [2.186, 7.183, 19.96], [3.905, 3.364, 18.357], [8.74, 3.927, 18.294], [3.643, 9.068, 22.001], [4.76, 7.319, 22.29], [6.125, 0.316, 23.762], [2.073, 5.992, 17.719], [3.641, 5.573, 22.001], [4.758, 0.318, 22.287], [7.747, 9.062, 18.259], [5.57, 2.127, 18.178], [7.424, 9.062, 23.39], [3.643, 2.07, 21.999], [7.423, 5.808, 18.047], [8.893, 5.565, 22.001], [6.169, 2.062, 21.803], [8.568, 0.312, 23.812], [10.162, 7.265, 20.186], [8.76, 7.314, 18.654], [2.175, 9.066, 23.394], [0.993, 5.552, 19.56], [3.319, 3.82, 23.813], [0.5, 0.372, 17.01], [4.866, 3.562, 16.201], [8.568, 3.811, 23.811], [4.758, 3.821, 22.287], [8.572, 7.314, 23.818], [7.42, 2.061, 23.388], [2.364, 0.445, 17.278], [7.39, 7.309, 20.08], [10.24, 3.928, 20.206], [2.172, 2.068, 23.389], [3.621, 7.305, 18.488], [0.876, 3.819, 23.763], [8.894, 9.062, 22.001], [0.986, 8.885, 19.697], [3.563, 8.196, 11.964], [10.012, 7.314, 22.293], [10.008, 3.813, 22.288], [0.923, 9.057, 21.81], [7.423, 5.563, 23.39], [9.877, 2.245, 18.373], [6.234, 9.154, 19.573], [3.324, 7.321, 23.82], [0.918, 2.242, 19.721], [4.943, 7.408, 20.089], [6.062, 8.594, 12.124], [3.801, 7.218, 16.38], [6.171, 9.06, 21.806], [6.131, 7.314, 23.764], [6.56, 1.792, 16.237], [2.531, 9.235, 18.489], [6.126, 3.817, 23.762], [2.172, 5.569, 23.393], [0.07, 0.275, 20.042], [0.919, 2.062, 21.805], [4.94, 3.545, 20.18], [9.133, 0.232, 18.144], [6.17, 5.564, 21.805], [4.431, 10.346, 13.346], [0.92, 5.562, 21.808], [7.338, 3.662, 19.709], [8.214, 0.708, 16.499], [3.318, 0.32, 23.812], [8.892, 2.061, 21.998], [2.188, 3.928, 19.426], [0.881, 7.313, 23.768], [0.877, 0.318, 23.763], [5.202, 0.374, 20.196], [6.214, 5.53, 19.683], [7.596, 0.774, 19.518], [10.008, 0.313, 22.288], [2.675, 1.534, 19.005], [5.471, 0.126, 16.016], [2.645, 4.893, 15.003], [3.355, 3.33, 15.343], [8.462, 7.267, 14.791], [2.256, 6.359, 15.968], [6.267, 1.971, 19.874], [8.787, 7.208, 13.131], [10.401, 9.353, 14.961], [10.167, 8.792, 18.169], [1.262, 4.908, 10.393], [8.665, 8.84, 12.42], [9.95, 5.585, 18.195], [4.584, 9.083, 16.0], [0.027, 5.488, 11.513], [6.574, 2.399, 14.302], [1.058, 7.302, 15.299], [10.474, 6.824, 12.63], [2.628, 2.518, 16.727], [4.624, 5.38, 18.417], [6.484, 5.648, 15.55], [2.973, 9.788, 15.8]]}, "structure_after_r2SCAN": {"cell_angstrom": [10.5, 10.5, 29.0], "elements": "Si O O Si O O Si O O O O O O O O O O O Si Si O Si O O O O Si Si O O Si O O Si Si O Si O Si Si O O O O Si Si O O O O O O O Si Si O O O Si Si Si O O Si O O O Si O O O Si O Hf Hf O Hf O O O Hf O O Hf O O O O O O Hf Hf Hf O O O O Hf O Hf Hf O O Hf Hf O O Hf O Hf Hf O Hf O Hf O Hf O O O O O Hf O O Hf O O O Hf O O O O O O O O O O O Hf O Hf O O O Ge O Ge Ge Ge Ba O O O O Ge Ge O O O O O Ba O", "tags": "1101100101110010011011110110010001000101000001111001001000110110100010101112221221122122211212112222111212211222211211112211221211212112212211121111111111111111111111", "positions_angstrom": [[3.795, 1.104, 12.749], [3.601, 6.794, 9.64], [6.627, 9.704, 5.323], [9.432, 2.726, 11.798], [7.584, 6.098, 12.238], [6.718, 4.893, 7.517], [4.509, 2.993, 8.23], [5.917, 2.845, 8.983], [7.6, 8.615, 7.615], [10.396, 1.432, 12.176], [4.976, 8.454, 17.727], [7.304, 9.76, 10.204], [5.556, 5.339, 5.18], [1.045, 4.351, 5.841], [3.912, 9.539, 9.702], [8.348, 3.036, 8.18], [1.243, 9.675, 5.454], [7.122, 4.635, 10.168], [3.181, 8.191, 10.346], [0.204, 8.68, 6.23], [2.464, 0.509, 11.982], [6.598, 1.791, 12.731], [3.194, 2.142, 13.83], [1.567, 8.226, 10.122], [4.457, 6.346, 7.299], [7.838, 2.574, 11.986], [4.682, 8.694, 12.941], [7.862, 9.688, 6.4], [9.864, 2.401, 6.143], [9.827, 3.022, 10.244], [4.021, 10.445, 8.34], [7.293, 3.114, 5.732], [2.915, 6.08, 5.207], [0.839, 3.406, 9.754], [3.371, 5.82, 8.362], [4.822, 3.277, 6.651], [7.117, 3.914, 8.761], [9.4, 8.5, 9.748], [1.555, 5.878, 6.096], [7.78, 6.009, 10.626], [3.652, 4.265, 8.78], [3.831, 10.454, 5.219], [1.917, 5.953, 7.677], [3.85, 1.557, 8.429], [6.113, 4.17, 6.178], [1.168, 1.04, 11.184], [7.154, 7.203, 9.752], [4.954, 7.998, 14.383], [5.095, 1.824, 12.017], [1.891, 1.73, 6.072], [5.171, 9.845, 7.358], [1.804, 2.344, 10.481], [8.015, 0.734, 6.888], [0.844, 2.901, 6.577], [7.295, 9.461, 11.822], [9.223, 9.119, 5.722], [2.683, 10.059, 7.504], [0.941, 3.118, 8.19], [0.369, 9.06, 9.434], [7.864, 8.563, 9.232], [2.395, 0.167, 6.017], [7.645, 3.202, 16.608], [7.158, 0.282, 12.695], [8.362, 2.306, 6.709], [0.579, 0.053, 10.042], [4.749, 7.971, 5.3], [0.517, 7.113, 5.839], [4.431, 6.442, 5.685], [9.345, 5.873, 10.278], [0.293, 8.938, 7.838], [9.955, 4.072, 12.56], [5.069, 9.499, 5.759], [2.066, 6.92, 19.858], [3.786, 3.121, 18.271], [8.631, 3.666, 18.206], [3.524, 8.794, 21.894], [4.642, 7.045, 22.182], [6.007, 0.042, 23.655], [1.976, 5.737, 17.622], [3.523, 5.299, 21.894], [4.639, 0.044, 22.18], [7.632, 8.787, 18.142], [5.464, 1.866, 18.082], [7.305, 8.788, 23.283], [3.524, 1.796, 21.892], [7.313, 5.517, 17.961], [8.775, 5.291, 21.894], [6.051, 1.788, 21.696], [8.449, 0.038, 23.705], [10.039, 7.004, 20.072], [8.647, 7.045, 18.534], [2.056, 8.792, 23.287], [0.876, 5.289, 19.45], [3.2, 3.546, 23.706], [0.431, 0.132, 16.964], [4.742, 3.332, 16.155], [8.449, 3.536, 23.704], [4.639, 3.547, 22.18], [8.454, 7.04, 23.711], [7.302, 1.787, 23.281], [2.292, 0.196, 17.204], [7.282, 7.038, 19.964], [10.116, 3.662, 20.094], [2.054, 1.794, 23.282], [3.507, 7.057, 18.402], [0.758, 3.545, 23.656], [8.776, 8.788, 21.894], [0.864, 8.618, 19.588], [3.515, 8.121, 11.941], [9.893, 7.04, 22.186], [9.889, 3.539, 22.181], [0.805, 8.783, 21.703], [7.304, 5.289, 23.283], [9.719, 1.964, 18.291], [6.138, 8.901, 19.474], [3.206, 7.047, 23.713], [0.785, 1.974, 19.615], [4.831, 7.146, 19.989], [6.022, 8.509, 12.071], [3.69, 6.994, 16.285], [6.052, 8.786, 21.699], [6.012, 7.04, 23.656], [6.448, 1.561, 16.162], [2.419, 8.982, 18.404], [6.008, 3.543, 23.654], [2.054, 5.295, 23.286], [-0.058, 0.0, 19.942], [0.801, 1.788, 21.698], [4.812, 3.293, 20.077], [9.015, -0.044, 18.045], [6.052, 5.29, 21.698], [4.398, 10.233, 13.313], [0.802, 5.288, 21.7], [7.214, 3.365, 19.606], [8.095, 0.469, 16.416], [3.2, 0.046, 23.705], [8.774, 1.787, 21.89], [2.049, 3.663, 19.305], [0.762, 7.039, 23.662], [0.758, 0.044, 23.656], [5.072, 0.104, 20.088], [6.094, 5.268, 19.582], [7.465, 0.459, 19.433], [9.89, 0.039, 22.181], [2.559, 1.288, 18.922], [5.343, -0.096, 15.946], [2.555, 4.67, 14.908], [3.25, 3.113, 15.263], [8.383, 7.1, 14.807], [2.155, 6.116, 15.881], [6.157, 1.687, 19.772], [8.721, 7.101, 13.155], [10.464, 9.166, 14.885], [10.063, 8.524, 18.051], [1.239, 4.854, 10.424], [8.619, 8.73, 12.43], [9.847, 5.317, 18.08], [4.478, 8.846, 15.935], [-0.015, 5.42, 11.525], [6.441, 2.284, 14.241], [0.937, 7.028, 15.213], [10.413, 6.757, 12.63], [2.509, 2.255, 16.606], [4.509, 5.13, 18.328], [6.408, 5.354, 15.471], [2.857, 9.543, 15.696]]}, "run_times": ["melt and quench of 2 cells with the learned potential PET-MAD, 64 runs (166 atoms): 2,185 to 6,612 s each on 4 vCPUs (AMD EPYC, Intel Xeon).", "r²SCAN relaxation, 128 runs (166 atoms): 106 to 1,053 s each on 16 vCPUs (AMD EPYC, Intel Xeon).", "HSE06 single point, 4 runs (166 atoms): 388 to 528 s each on 16 vCPUs (AMD EPYC)."]}